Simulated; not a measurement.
{"formula": "Ca6MgZn", "space_group": "I4/mmm", "property": "relaxed structure and formation energy", "method": {"name": "r²SCAN", "program": "dft", "known_error": "On alloys and other crystals with few anions or none in our tests, it missed measured formation enthalpies by 0.05 eV per atom and volumes by 1.5% on average. Its competing phases and elements may have used any of our builds. Put on one zero, their energies agreed within 0.13 meV per atom in nine of ten, but about one magnetic run in fifty ended in another state."}, "notes": ["A learned potential took the relaxation's first steps, and DFT finished it. No distortion of lower symmetry was looked for, except any that an order of spins or orbitals brings, so the crystal may be unstable against one.", "The hull is built from a list of measured and predicted phases of these elements, in the same method. Most of those were relaxed by a learned potential and then loosely by DFT, which in a few left the potential's cell as it was.", "The states at the Fermi level are averaged over about 0.1 eV.", "A label such as Ca1 counts that element's sites, in the structure's order.", "The formation energy is relative to fcc Ca, hcp Mg and hcp Zn.", "Our list of phases has no other structure of this formula, so none was compared."], "values": {"formation_energy_eV_per_atom": -0.055, "energy_above_hull_meV_per_atom": 36, "cohesive_energy_eV_per_atom": 2.01, "band_gap_eV": 0.0, "states_at_fermi_level_per_eV_per_atom": 0.94, "unenhanced_sommerfeld_coefficient_mJ_per_K2_per_mol_of_atoms": 2.22, "density_g_per_cm3": 1.94, "volume_Å3_per_atom": 35.37, "magnetic_order": "none", "dimensions_of_bonding": 3, "is_polar": false, "nearest_neighbours_Å": {"Ca–Mg": 3.31, "Ca–Zn": 3.31, "Ca–Ca": 3.73}, "neighbours": {"Ca1": "12 Ca (4 at 3.86, 4 at 3.94 and 4 at 4.00 Å) [cuboctahedron]", "Ca2": "2 Mg at 3.31 Å, 2 Zn at 3.31 Å and 9 Ca at 3.73 to 4.00 Å", "Mg": "8 Ca at 3.31 Å [cube]", "Zn": "8 Ca at 3.31 Å [cube]"}, "shortest_distances_of_other_pairs_Å": {"Mg–Zn": 3.86}, "lowest_mixture_of_other_formulas": [{"formula": "Ca4MgZn", "space_group": "F-43m", "share_of_atoms": 0.75, "formation_energy_eV_per_atom": -0.121, "structure_is_by_analogy": true}, {"formula": "Ca", "share_of_atoms": 0.25}], "energy_above_that_mixture_meV_per_atom": 36}, "structure": {"cell": {"a": 5.455, "c": 19.016}, "sites": [["Ca", "4e", 0, 0, 0.2481], ["Ca", "8g", 0, 0.5, 0.0982], ["Mg", "2a", 0, 0, 0], ["Zn", "2b", 0, 0, 0.5]], "relaxed_in": "r²SCAN", "before_relaxation": {"source": "a calculated one from the Alexandria database", "space_group": "I4/mmm", "cell": {"a": 5.436, "c": 18.942}, "sites": [["Ca", "4e", 0, 0, 0.2483], ["Ca", "8g", 0, 0.5, 0.0998], ["Mg", "2a", 0, 0, 0], ["Zn", "2b", 0, 0, 0.5]]}}, "notes_on_the_results": {"notes": ["The relaxed crystal is itself among the listed phases, one from Alexandria.", "No moments survive from a start with parallel spins."]}, "run_times": {"relaxation_and_ground_state": ["The learned potential PET-MAD, first guess at the structure, which DFT may not use (8 atoms): 12 s on 4 vCPUs (AMD EPYC).", "r²SCAN single point, 3 runs (8 atoms): from 7 s (147 k-points, light settings) to 21 s (36 k-points, spin-polarised) on 4 vCPUs (AMD EPYC), summing to 39 s.", "r²SCAN relaxation (8 atoms, 147 k-points, 5 steps): 25 s on 4 vCPUs (AMD EPYC).", "r²SCAN relaxation (8 atoms, 392 k-points, 5 steps): 9 s on 16 vCPUs (AMD EPYC).", "r²SCAN single point with band energies (8 atoms, 147 k-points, bands at 87 k-points): 11 s on 16 vCPUs (AMD EPYC).", "Together these used 10 vCPU-minutes."]}}